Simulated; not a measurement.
{"material": "amorphous P₀.₆Mg₀.₄O₁.₆₃N₀.₁₈ on 4H-SiC", "family": "amorphous insulators on GaN and silicon carbide", "design": {"channel": "4H-SiC", "host": "P", "guest": "Mg", "share": 0.4, "nitrogen": 0.1}, "what": "one periodic stack of amorphous P₀.₆Mg₀.₄O₁.₆₃N₀.₁₈ and 4H-SiC(0001), with two interfaces", "formula": "Mg16C120H24N8O76P24Si120", "method": "Quenched from the melt with the learned potential PET-MAD, and partly relaxed in r²SCAN with the channel's inner planes held. The barriers use this stack's line-up, HSE06 edges for the channel, and dielectric-dependent PBE0 edges for the vibrating glass. The channel is two mirrored halves, whose backs are capped with hydrogen and face each other across a gap.", "check_against_measurements": {"summary": "Barriers for holes were compared with 18 photoemission values from three groups, mostly of simple oxides on GaN. A change of insulator within one group's values was 0.63 eV off, against 1.03 eV for predicting no change, but among the metal oxides alone it was hardly better than predicting no change. Barriers for electrons failed the same check (1.6 eV off, no better than no change), and oxynitrides, the interface's own dipole and the other properties are unchecked.", "properties": {"barrier for holes": {"bar": "missed, with an error in a change of 0.63 eV, where 0.5 was allowed and predicting no change gives 1.03", "least_change_taken_as_resolved": "0.65 eV"}}, "failed": {"barrier for electrons": "an error in a change of 1.63 eV, against a bar of 0.50 and 1.60 for predicting no change"}}, "known_limit": "Against 12 measured cases on GaN and SiC, ten of this method's conduction edges were within about 0.8 eV, as often high as low. MgO's was about 3 eV too low, and that of an oxide of Al and Ti 1.5 eV too high. So a change in the barrier for electrons between insulators was no better than predicting none.", "caveats": ["By our own rule, a cell is partly crystallised if its cations' strongest Bragg peak is over half a perfect crystal's. Glassy ones have 0.15 to 0.4 of it, and some lie between.", "The hybrid's gaps of these glasses can miss those of real films by about 2 eV either way. Silica's is 9.9 eV against a measured 8.9 (Afanas'ev and Stesmans, 2000), and MgO's barriers on GaN are 2.3 eV for holes and 0.1 for electrons, against a measured 1.2 and 2.8 (Supardan and colleagues, 2019)."], "quench_ps": 13.8, "partly_crystallised": false, "strongest_bragg_peak_of_the_cations": 0.218, "barriers_ev": {"electrons": 4.205, "holes": 1.378}, "r2scan_gap_at_one_k_point_ev": 1.463, "largest_force_left_ev_angstrom": 0.393, "structure_from_learned_potential": {"lattice_angstrom": [[9.228, 5.328, 0.0], [-9.228, 5.328, 0.0], [0.0, 0.0, 48.189]], "sites_fractional": [["Si", 0.9971, 0.4957, 0.5689], ["Si", 0.1674, 0.8412, 0.5668], ["Si", 0.9998, 0.0054, 0.5676], ["Si", 0.1538, 0.3254, 0.5691], ["Si", 0.3209, 0.674, 0.5708], ["Si", 0.3297, 0.1762, 0.5712], ["Si", 0.5069, 0.5142, 0.5721], ["Si", 0.6675, 0.8345, 0.5678], ["Si", 0.502, 0.0079, 0.5687], ["Si", 0.6673, 0.3319, 0.5698], ["Si", 0.8342, 0.6667, 0.569], ["Si", 0.8337, 0.1684, 0.5643], ["C", 0.1602, 0.6692, 0.5549], ["C", 0.3359, 0.0091, 0.5558], ["C", 0.1651, 0.1686, 0.5544], ["C", 0.329, 0.5029, 0.5604], ["C", 0.4966, 0.8348, 0.5572], ["C", 0.5022, 0.3419, 0.5582], ["C", 0.6668, 0.6694, 0.5551], ["C", 0.8311, 0.9988, 0.5541], ["C", 0.6665, 0.1686, 0.5544], ["C", 0.8315, 0.498, 0.5559], ["C", 0.9992, 0.8383, 0.5557], ["C", 0.9991, 0.3347, 0.5529], ["Si", 0.1655, 0.6667, 0.5164], ["Si", 0.3342, 0.0024, 0.5168], ["Si", 0.1665, 0.1671, 0.5162], ["Si", 0.3324, 0.5003, 0.518], ["Si", 0.4988, 0.8333, 0.5171], ["Si", 0.5007, 0.3357, 0.5179], ["Si", 0.6663, 0.6662, 0.5165], ["Si", 0.833, 0.999, 0.5156], ["Si", 0.6663, 0.1674, 0.5159], ["Si", 0.8327, 0.499, 0.5169], ["Si", 0.9998, 0.8344, 0.5165], ["Si", 0.0006, 0.3339, 0.5153], ["C", 0.1667, 0.5, 0.5035], ["C", 0.3333, 0.8333, 0.5035], ["C", 0.1667, 1.0, 0.5035], ["C", 0.3333, 0.3333, 0.5035], ["C", 0.5, 0.6667, 0.5035], ["C", 0.5, 0.1667, 0.5035], ["C", 0.6667, 0.5, 0.5035], ["C", 0.8333, 0.8333, 0.5035], ["C", 0.6667, 1.0, 0.5035], ["C", 0.8333, 0.3333, 0.5035], ["C", 0.0, 0.6667, 0.5035], ["C", 0.0, 0.1667, 0.5035], ["Si", 0.1667, 0.5, 0.4642], ["Si", 0.3333, 0.8333, 0.4642], ["Si", 0.1667, 1.0, 0.4642], ["Si", 0.3333, 0.3333, 0.4642], ["Si", 0.5, 0.6667, 0.4642], ["Si", 0.5, 0.1667, 0.4642], ["Si", 0.6667, 0.5, 0.4642], ["Si", 0.8333, 0.8333, 0.4642], ["Si", 0.6667, 1.0, 0.4642], ["Si", 0.8333, 0.3333, 0.4642], ["Si", 0.0, 0.6667, 0.4642], ["Si", 0.0, 0.1667, 0.4642], ["C", 0.1667, 0.6667, 0.4511], ["C", 0.3333, 0.0, 0.4511], ["C", 0.1667, 0.1667, 0.4511], ["C", 0.3333, 0.5, 0.4511], ["C", 0.5, 0.8333, 0.4511], ["C", 0.5, 0.3333, 0.4511], ["C", 0.6667, 0.6667, 0.4511], ["C", 0.8333, 0.0, 0.4511], ["C", 0.6667, 0.1667, 0.4511], ["C", 0.8333, 0.5, 0.4511], ["C", 0.0, 0.8333, 0.4511], ["C", 0.0, 0.3333, 0.4511], ["Si", 0.1667, 0.6667, 0.4119], ["Si", 0.3333, 0.0, 0.4119], ["Si", 0.1667, 0.1667, 0.4119], ["Si", 0.3333, 0.5, 0.4119], ["Si", 0.5, 0.8333, 0.4119], ["Si", 0.5, 0.3333, 0.4119], ["Si", 0.6667, 0.6667, 0.4119], ["Si", 0.8333, 0.0, 0.4119], ["Si", 0.6667, 0.1667, 0.4119], ["Si", 0.8333, 0.5, 0.4119], ["Si", 0.0, 0.8333, 0.4119], ["Si", 0.0, 0.3333, 0.4119], ["C", 1.0, 0.5, 0.399], ["C", 0.1667, 0.8333, 0.399], ["C", 0.0, 0.0, 0.399], ["C", 0.1667, 0.3333, 0.399], ["C", 0.3333, 0.6667, 0.399], ["C", 0.3333, 0.1667, 0.399], ["C", 0.5, 0.5, 0.399], ["C", 0.6667, 0.8333, 0.399], ["C", 0.5, 1.0, 0.399], ["C", 0.6667, 0.3333, 0.399], ["C", 0.8333, 0.6667, 0.399], ["C", 0.8333, 0.1667, 0.399], ["Si", 1.0, 0.5, 0.3597], ["Si", 0.1667, 0.8333, 0.3597], ["Si", 0.0, 0.0, 0.3597], ["Si", 0.1667, 0.3333, 0.3597], ["Si", 0.3333, 0.6667, 0.3597], ["Si", 0.3333, 0.1667, 0.3597], ["Si", 0.5, 0.5, 0.3597], ["Si", 0.6667, 0.8333, 0.3597], ["Si", 0.5, 1.0, 0.3597], ["Si", 0.6667, 0.3333, 0.3597], ["Si", 0.8333, 0.6667, 0.3597], ["Si", 0.8333, 0.1667, 0.3597], ["C", 0.1667, 0.6667, 0.3466], ["C", 0.3333, 0.0, 0.3466], ["C", 0.1667, 0.1667, 0.3466], ["C", 0.3333, 0.5, 0.3466], ["C", 0.5, 0.8333, 0.3466], ["C", 0.5, 0.3333, 0.3466], ["C", 0.6667, 0.6667, 0.3466], ["C", 0.8333, 0.0, 0.3466], ["C", 0.6667, 0.1667, 0.3466], ["C", 0.8333, 0.5, 0.3466], ["C", 0.0, 0.8333, 0.3466], ["C", 0.0, 0.3333, 0.3466], ["H", 0.1667, 0.6667, 0.3244], ["H", 0.3333, 0.0, 0.3244], ["H", 0.1667, 0.1667, 0.3244], ["H", 0.3333, 0.5, 0.3244], ["H", 0.5, 0.8333, 0.3244], ["H", 0.5, 0.3333, 0.3244], ["H", 0.6667, 0.6667, 0.3244], ["H", 0.8333, 0.0, 0.3244], ["H", 0.6667, 0.1667, 0.3244], ["H", 0.8333, 0.5, 0.3244], ["H", 0.0, 0.8333, 0.3244], ["H", 0.0, 0.3333, 0.3244], ["Si", 0.0022, 0.5035, 0.0013], ["Si", 0.1661, 0.8345, 0.0005], ["Si", 0.0018, 0.0082, 0.9974], ["Si", 0.169, 0.3342, 0.9985], ["Si", 0.3391, 0.6702, 0.0009], ["Si", 0.3348, 0.1743, 0.997], ["Si", 0.5024, 0.5062, 0.0007], ["Si", 0.668, 0.8358, 0.0013], ["Si", 0.5057, 0.0064, 0.0006], ["Si", 0.669, 0.3331, 0.0009], ["Si", 0.8392, 0.6699, 0.001], ["Si", 0.8325, 0.1687, 0.0018], ["C", 0.1709, 0.6693, 0.013], ["C", 0.3351, 0.0038, 0.0107], ["C", 0.1687, 0.1695, 0.0125], ["C", 0.3347, 0.5018, 0.0131], ["C", 0.5024, 0.8379, 0.0135], ["C", 0.5037, 0.3386, 0.0119], ["C", 0.6709, 0.6696, 0.0128], ["C", 0.8333, 0.0022, 0.0128], ["C", 0.6682, 0.1694, 0.0148], ["C", 0.8346, 0.5012, 0.0135], ["C", 0.002, 0.839, 0.0127], ["C", 0.0018, 0.3356, 0.0122], ["Si", 0.1676, 0.6671, 0.0525], ["Si", 0.3332, 0.0009, 0.0515], ["Si", 0.1671, 0.167, 0.0515], ["Si", 0.3331, 0.4995, 0.0524], ["Si", 0.5004, 0.8345, 0.0527], ["Si", 0.5001, 0.3342, 0.0519], ["Si", 0.6676, 0.667, 0.0525], ["Si", 0.8336, 0.0004, 0.0523], ["Si", 0.6668, 0.1669, 0.0532], ["Si", 0.8332, 0.4999, 0.0527], ["Si", 0.0006, 0.8352, 0.0521], ["Si", 0.0006, 0.3336, 0.0522], ["C", 0.1667, 0.5, 0.0652], ["C", 0.3333, 0.8333, 0.0652], ["C", 0.1667, 1.0, 0.0652], ["C", 0.3333, 0.3333, 0.0652], ["C", 0.5, 0.6667, 0.0652], ["C", 0.5, 0.1667, 0.0652], ["C", 0.6667, 0.5, 0.0652], ["C", 0.8333, 0.8333, 0.0652], ["C", 0.6667, 1.0, 0.0652], ["C", 0.8333, 0.3333, 0.0652], ["C", 0.0, 0.6667, 0.0652], ["C", 0.0, 0.1667, 0.0652], ["Si", 0.1667, 0.5, 0.1045], ["Si", 0.3333, 0.8333, 0.1045], ["Si", 0.1667, 1.0, 0.1045], ["Si", 0.3333, 0.3333, 0.1045], ["Si", 0.5, 0.6667, 0.1045], ["Si", 0.5, 0.1667, 0.1045], ["Si", 0.6667, 0.5, 0.1045], ["Si", 0.8333, 0.8333, 0.1045], ["Si", 0.6667, 1.0, 0.1045], ["Si", 0.8333, 0.3333, 0.1045], ["Si", 0.0, 0.6667, 0.1045], ["Si", 0.0, 0.1667, 0.1045], ["C", 0.1667, 0.6667, 0.1176], ["C", 0.3333, 0.0, 0.1176], ["C", 0.1667, 0.1667, 0.1176], ["C", 0.3333, 0.5, 0.1176], ["C", 0.5, 0.8333, 0.1176], ["C", 0.5, 0.3333, 0.1176], ["C", 0.6667, 0.6667, 0.1176], ["C", 0.8333, 0.0, 0.1176], ["C", 0.6667, 0.1667, 0.1176], ["C", 0.8333, 0.5, 0.1176], ["C", 0.0, 0.8333, 0.1176], ["C", 0.0, 0.3333, 0.1176], ["Si", 0.1667, 0.6667, 0.1568], ["Si", 0.3333, 0.0, 0.1568], ["Si", 0.1667, 0.1667, 0.1568], ["Si", 0.3333, 0.5, 0.1568], ["Si", 0.5, 0.8333, 0.1568], ["Si", 0.5, 0.3333, 0.1568], ["Si", 0.6667, 0.6667, 0.1568], ["Si", 0.8333, 0.0, 0.1568], ["Si", 0.6667, 0.1667, 0.1568], ["Si", 0.8333, 0.5, 0.1568], ["Si", 0.0, 0.8333, 0.1568], ["Si", 0.0, 0.3333, 0.1568], ["C", 1.0, 0.5, 0.1697], ["C", 0.1667, 0.8333, 0.1697], ["C", 0.0, 0.0, 0.1697], ["C", 0.1667, 0.3333, 0.1697], ["C", 0.3333, 0.6667, 0.1697], ["C", 0.3333, 0.1667, 0.1697], ["C", 0.5, 0.5, 0.1697], ["C", 0.6667, 0.8333, 0.1697], ["C", 0.5, 1.0, 0.1697], ["C", 0.6667, 0.3333, 0.1697], ["C", 0.8333, 0.6667, 0.1697], ["C", 0.8333, 0.1667, 0.1697], ["Si", 1.0, 0.5, 0.209], ["Si", 0.1667, 0.8333, 0.209], ["Si", 0.0, 0.0, 0.209], ["Si", 0.1667, 0.3333, 0.209], ["Si", 0.3333, 0.6667, 0.209], ["Si", 0.3333, 0.1667, 0.209], ["Si", 0.5, 0.5, 0.209], ["Si", 0.6667, 0.8333, 0.209], ["Si", 0.5, 1.0, 0.209], ["Si", 0.6667, 0.3333, 0.209], ["Si", 0.8333, 0.6667, 0.209], ["Si", 0.8333, 0.1667, 0.209], ["C", 0.1667, 0.6667, 0.2221], ["C", 0.3333, 0.0, 0.2221], ["C", 0.1667, 0.1667, 0.2221], ["C", 0.3333, 0.5, 0.2221], ["C", 0.5, 0.8333, 0.2221], ["C", 0.5, 0.3333, 0.2221], ["C", 0.6667, 0.6667, 0.2221], ["C", 0.8333, 0.0, 0.2221], ["C", 0.6667, 0.1667, 0.2221], ["C", 0.8333, 0.5, 0.2221], ["C", 0.0, 0.8333, 0.2221], ["C", 0.0, 0.3333, 0.2221], ["H", 0.1667, 0.6667, 0.2443], ["H", 0.3333, 0.0, 0.2443], ["H", 0.1667, 0.1667, 0.2443], ["H", 0.3333, 0.5, 0.2443], ["H", 0.5, 0.8333, 0.2443], ["H", 0.5, 0.3333, 0.2443], ["H", 0.6667, 0.6667, 0.2443], ["H", 0.8333, 0.0, 0.2443], ["H", 0.6667, 0.1667, 0.2443], ["H", 0.8333, 0.5, 0.2443], ["H", 0.0, 0.8333, 0.2443], ["H", 0.0, 0.3333, 0.2443], ["O", 0.0003, 0.5271, 0.967], ["P", 0.0156, 0.4143, 0.7929], ["O", 0.2914, 0.6982, 0.6035], ["O", 0.7486, 0.4499, 0.6568], ["Mg", 0.3384, 0.3482, 0.9437], ["P", 0.1918, 0.4223, 0.8964], ["O", 0.5283, 0.5938, 0.7765], ["N", 0.0611, 0.9286, 0.8329], ["O", 0.5343, 0.5634, 0.6062], ["O", 0.6664, 0.3006, 0.6033], ["O", 0.6097, 0.6755, 0.8249], ["P", 0.4698, 0.5807, 0.8071], ["O", 0.0784, 0.3153, 0.7966], ["Mg", 0.3792, 0.3921, 0.8615], ["Mg", 0.0263, 0.453, 0.6417], ["O", 0.7907, 0.4862, 0.7079], ["O", 0.2333, 0.0127, 0.7466], ["O", 0.7561, 0.5519, 0.8202], ["O", 0.4706, 0.9721, 0.7452], ["N", 0.5994, 0.3893, 0.7628], ["P", 0.1492, 0.6807, 0.7613], ["O", 0.9732, 0.9789, 0.8791], ["O", 0.5125, 0.0477, 0.8004], ["O", 0.3099, 0.1957, 0.6029], ["O", 0.9119, 0.3723, 0.6765], ["P", 0.7877, 0.8134, 0.6747], ["O", 0.5416, 0.0336, 0.9663], ["P", 0.518, 0.0942, 0.8299], ["Mg", 0.865, 0.6353, 0.6389], ["Mg", 0.2311, 0.2721, 0.7895], ["Mg", 0.2162, 0.5744, 0.8374], ["O", 0.0021, 0.0432, 0.6019], ["O", 0.3731, 0.643, 0.8088], ["O", 0.5124, 0.6863, 0.9226], ["O", 0.1818, 0.859, 0.6005], ["O", 0.816, 0.1728, 0.9666], ["O", 0.6864, 0.1731, 0.9226], ["P", 0.209, 0.7648, 0.6224], ["P", 0.983, 0.863, 0.8622], ["Mg", 0.162, 0.7175, 0.897], ["N", 0.3488, 0.0233, 0.8431], ["O", 0.9894, 0.0229, 0.9649], ["O", 0.7543, 0.6763, 0.7502], ["P", 0.7759, 0.3878, 0.6832], ["P", 0.5068, 0.6836, 0.9525], ["Mg", 0.32, 0.1935, 0.6442], ["N", 0.9266, 0.8048, 0.6869], ["O", 0.0838, 0.0565, 0.7133], ["O", 0.3481, 0.1999, 0.9644], ["O", 0.3981, 0.4217, 0.8152], ["O", 0.6797, 0.8321, 0.6019], ["N", 0.8707, 0.9903, 0.6757], ["O", 0.221, 0.5227, 0.657], ["O", 0.1885, 0.5515, 0.9087], ["P", 0.6178, 0.5394, 0.7577], ["P", 0.5142, 0.6479, 0.7134], ["O", 0.3883, 0.5826, 0.6932], ["O", 0.4835, 0.1681, 0.6413], ["P", 0.6083, 0.7087, 0.6248], ["O", 0.0441, 0.78, 0.8761], ["O", 0.0018, 0.6618, 0.924], ["O", 0.0238, 0.2417, 0.6374], ["O", 0.1373, 0.8013, 0.9663], ["P", 0.4136, 0.8431, 0.7272], ["P", 0.9998, 0.6634, 0.9541], ["O", 0.3197, 0.8602, 0.6432], ["Mg", 0.3636, 0.7342, 0.6652], ["P", 0.3723, 0.914, 0.8649], ["P", 0.0247, 0.9886, 0.6843], ["Mg", 0.7123, 0.3771, 0.7992], ["O", 0.8352, 0.664, 0.6012], ["O", 0.2537, 0.72, 0.7338], ["O", 0.3539, 0.3815, 0.6582], ["O", 0.6581, 0.2371, 0.6927], ["O", 0.0172, 0.6768, 0.7505], ["O", 0.3697, 0.6791, 0.9665], ["P", 0.2192, 0.059, 0.8325], ["P", 0.2596, 0.424, 0.674], ["O", 0.005, 0.4623, 0.6007], ["O", 0.1473, 0.3226, 0.693], ["O", 0.4997, 0.7281, 0.6401], ["O", 0.8138, 0.7496, 0.8558], ["O", 0.8591, 0.1668, 0.5978], ["O", 0.8621, 0.6629, 0.9665], ["Mg", 0.9984, 0.1825, 0.9433], ["O", 0.644, 0.8111, 0.967], ["O", 0.6764, 0.3076, 0.9666], ["O", 0.0407, 0.5123, 0.8174], ["O", 0.3664, 0.2103, 0.7116], ["O", 0.3495, 0.9251, 0.8951], ["O", 0.5216, 0.0305, 0.6023], ["O", 0.6557, 0.7479, 0.6972], ["O", 0.2318, 0.7869, 0.7834], ["Mg", 0.8935, 0.6783, 0.7234], ["O", 0.2397, 0.1857, 0.8514], ["O", 0.518, 0.5235, 0.7281], ["O", 0.3223, 0.3995, 0.9062], ["O", 0.5905, 0.5065, 0.8626], ["O", 0.2698, 0.115, 0.8028], ["O", 0.4296, 0.863, 0.6966], ["Mg", 0.569, 0.2843, 0.724], ["O", 0.4983, 0.5348, 0.9654], ["P", 0.6743, 0.1713, 0.9526], ["P", 0.595, 0.1626, 0.6243], ["Mg", 0.8453, 0.1663, 0.6683], ["O", 0.861, 0.3441, 0.783], ["O", 0.4982, 0.7493, 0.7342], ["Mg", 0.0662, 0.1817, 0.8696], ["O", 0.1389, 0.0456, 0.6624], ["O", 0.1192, 0.5237, 0.7675], ["O", 0.7076, 0.1465, 0.6395], ["O", 0.1687, 0.3368, 0.9649], ["O", 0.5377, 0.9913, 0.8528], ["O", 0.2861, 0.7555, 0.8571], ["O", 0.0547, 0.2707, 0.9065], ["Mg", 0.3424, 0.9932, 0.7768], ["P", 0.0131, 0.1963, 0.6077], ["N", 0.1945, 0.414, 0.8634], ["P", 0.6967, 0.6083, 0.8417], ["P", 0.2387, 0.1392, 0.7315], ["O", 0.2234, 0.2446, 0.75], ["N", 0.064, 0.6558, 0.6366], ["O", 0.6173, 0.2529, 0.8335], ["N", 0.7318, 0.7253, 0.6463]]}, "structure_after_r2scan": {"lattice_angstrom": [[9.228, 5.328, 0.0], [-9.228, 5.328, 0.0], [0.0, 0.0, 48.189]], "sites_fractional": [["Si", 0.9975, 0.4983, 0.5674], ["Si", 0.1679, 0.8367, 0.5671], ["Si", 0.0003, 0.0023, 0.5675], ["Si", 0.1567, 0.3237, 0.5686], ["Si", 0.3254, 0.6682, 0.5688], ["Si", 0.3289, 0.1701, 0.5707], ["Si", 0.5054, 0.5086, 0.5712], ["Si", 0.669, 0.831, 0.5683], ["Si", 0.5011, 0.0029, 0.5687], ["Si", 0.6655, 0.3269, 0.5701], ["Si", 0.8338, 0.6631, 0.5695], ["Si", 0.834, 0.1662, 0.5651], ["C", 0.1627, 0.6672, 0.5546], ["C", 0.335, 0.004, 0.556], ["C", 0.1653, 0.1657, 0.5542], ["C", 0.3304, 0.4993, 0.5591], ["C", 0.4986, 0.8322, 0.5572], ["C", 0.5015, 0.3373, 0.5583], ["C", 0.6676, 0.6663, 0.5553], ["C", 0.8311, 0.9969, 0.5545], ["C", 0.6663, 0.165, 0.5549], ["C", 0.8299, 0.4948, 0.5559], ["C", 0.9997, 0.8346, 0.5563], ["C", 0.9994, 0.335, 0.5538], ["Si", 0.1657, 0.6665, 0.5159], ["Si", 0.3338, 0.0013, 0.5168], ["Si", 0.1666, 0.1666, 0.516], ["Si", 0.3325, 0.4991, 0.5174], ["Si", 0.4996, 0.8331, 0.517], ["Si", 0.5008, 0.3348, 0.5177], ["Si", 0.6668, 0.6659, 0.5166], ["Si", 0.8327, 0.9986, 0.5159], ["Si", 0.6664, 0.1666, 0.5161], ["Si", 0.8319, 0.4983, 0.5168], ["Si", 0.9998, 0.834, 0.5166], ["Si", 0.0004, 0.334, 0.5156], ["C", 0.1667, 0.5, 0.5035], ["C", 0.3333, 0.8333, 0.5035], ["C", 0.1667, 1.0, 0.5035], ["C", 0.3333, 0.3333, 0.5035], ["C", 0.5, 0.6667, 0.5035], ["C", 0.5, 0.1667, 0.5035], ["C", 0.6667, 0.5, 0.5035], ["C", 0.8333, 0.8333, 0.5035], ["C", 0.6667, 1.0, 0.5035], ["C", 0.8333, 0.3333, 0.5035], ["C", 0.0, 0.6667, 0.5035], ["C", 0.0, 0.1667, 0.5035], ["Si", 0.1667, 0.5, 0.4642], ["Si", 0.3333, 0.8333, 0.4642], ["Si", 0.1667, 1.0, 0.4642], ["Si", 0.3333, 0.3333, 0.4642], ["Si", 0.5, 0.6667, 0.4642], ["Si", 0.5, 0.1667, 0.4642], ["Si", 0.6667, 0.5, 0.4642], ["Si", 0.8333, 0.8333, 0.4642], ["Si", 0.6667, 1.0, 0.4642], ["Si", 0.8333, 0.3333, 0.4642], ["Si", 0.0, 0.6667, 0.4642], ["Si", 0.0, 0.1667, 0.4642], ["C", 0.1667, 0.6667, 0.4511], ["C", 0.3333, 0.0, 0.4511], ["C", 0.1667, 0.1667, 0.4511], ["C", 0.3333, 0.5, 0.4511], ["C", 0.5, 0.8333, 0.4511], ["C", 0.5, 0.3333, 0.4511], ["C", 0.6667, 0.6667, 0.4511], ["C", 0.8333, 0.0, 0.4511], ["C", 0.6667, 0.1667, 0.4511], ["C", 0.8333, 0.5, 0.4511], ["C", 0.0, 0.8333, 0.4511], ["C", 0.0, 0.3333, 0.4511], ["Si", 0.1667, 0.6667, 0.4119], ["Si", 0.3333, 0.0, 0.4119], ["Si", 0.1667, 0.1667, 0.4119], ["Si", 0.3333, 0.5, 0.4119], ["Si", 0.5, 0.8333, 0.4119], ["Si", 0.5, 0.3333, 0.4119], ["Si", 0.6667, 0.6667, 0.4119], ["Si", 0.8333, 0.0, 0.4119], ["Si", 0.6667, 0.1667, 0.4119], ["Si", 0.8333, 0.5, 0.4119], ["Si", 0.0, 0.8333, 0.4119], ["Si", 0.0, 0.3333, 0.4119], ["C", 1.0, 0.5, 0.399], ["C", 0.1667, 0.8333, 0.399], ["C", 0.0, 0.0, 0.399], ["C", 0.1667, 0.3333, 0.399], ["C", 0.3333, 0.6667, 0.399], ["C", 0.3333, 0.1667, 0.399], ["C", 0.5, 0.5, 0.399], ["C", 0.6667, 0.8333, 0.399], ["C", 0.5, 1.0, 0.399], ["C", 0.6667, 0.3333, 0.399], ["C", 0.8333, 0.6667, 0.399], ["C", 0.8333, 0.1667, 0.399], ["Si", 1.0, 0.5, 0.3597], ["Si", 0.1667, 0.8333, 0.3597], ["Si", 0.0, 0.0, 0.3597], ["Si", 0.1667, 0.3333, 0.3597], ["Si", 0.3333, 0.6667, 0.3597], ["Si", 0.3333, 0.1667, 0.3597], ["Si", 0.5, 0.5, 0.3597], ["Si", 0.6667, 0.8333, 0.3597], ["Si", 0.5, 1.0, 0.3597], ["Si", 0.6667, 0.3333, 0.3597], ["Si", 0.8333, 0.6667, 0.3597], ["Si", 0.8333, 0.1667, 0.3597], ["C", 0.1667, 0.6667, 0.3466], ["C", 0.3333, 0.0, 0.3466], ["C", 0.1667, 0.1667, 0.3466], ["C", 0.3333, 0.5, 0.3466], ["C", 0.5, 0.8333, 0.3466], ["C", 0.5, 0.3333, 0.3466], ["C", 0.6667, 0.6667, 0.3466], ["C", 0.8333, 0.0, 0.3466], ["C", 0.6667, 0.1667, 0.3466], ["C", 0.8333, 0.5, 0.3466], ["C", 0.0, 0.8333, 0.3466], ["C", 0.0, 0.3333, 0.3466], ["H", 0.1667, 0.6667, 0.3244], ["H", 0.3333, 0.0, 0.3244], ["H", 0.1667, 0.1667, 0.3244], ["H", 0.3333, 0.5, 0.3244], ["H", 0.5, 0.8333, 0.3244], ["H", 0.5, 0.3333, 0.3244], ["H", 0.6667, 0.6667, 0.3244], ["H", 0.8333, 0.0, 0.3244], ["H", 0.6667, 0.1667, 0.3244], ["H", 0.8333, 0.5, 0.3244], ["H", 0.0, 0.8333, 0.3244], ["H", 0.0, 0.3333, 0.3244], ["Si", 0.0012, 0.5015, 0.0014], ["Si", 0.1651, 0.8325, 0.0007], ["Si", 0.9999, 0.0033, 0.9982], ["Si", 0.1664, 0.3302, 0.9984], ["Si", 0.3368, 0.6672, 0.001], ["Si", 0.3332, 0.1708, 0.9974], ["Si", 0.5001, 0.5028, 0.0006], ["Si", 0.6658, 0.8325, 0.0008], ["Si", 0.5042, 0.004, 0.0007], ["Si", 0.6679, 0.3309, 0.0011], ["Si", 0.8384, 0.6678, 0.0009], ["Si", 0.8309, 0.1663, 0.0016], ["C", 0.1699, 0.6674, 0.0133], ["C", 0.334, 0.0011, 0.0111], ["C", 0.167, 0.1665, 0.0129], ["C", 0.3326, 0.4989, 0.0132], ["C", 0.501, 0.8356, 0.0134], ["C", 0.5027, 0.3364, 0.0121], ["C", 0.6698, 0.6672, 0.0126], ["C", 0.8311, 0.9995, 0.0128], ["C", 0.6671, 0.1672, 0.0149], ["C", 0.8332, 0.4991, 0.0137], ["C", 0.0009, 0.836, 0.0132], ["C", 0.0003, 0.3335, 0.0122], ["Si", 0.1677, 0.6668, 0.0525], ["Si", 0.3329, 0.0003, 0.0515], ["Si", 0.1668, 0.1665, 0.0516], ["Si", 0.3325, 0.4988, 0.0522], ["Si", 0.5002, 0.8342, 0.0525], ["Si", 0.5001, 0.3341, 0.0518], ["Si", 0.6676, 0.6666, 0.0523], ["Si", 0.8328, 0.9997, 0.0521], ["Si", 0.6667, 0.1665, 0.0531], ["Si", 0.8328, 0.4995, 0.0526], ["Si", 0.0004, 0.8346, 0.0521], ["Si", 0.0003, 0.3332, 0.052], ["C", 0.1667, 0.5, 0.0652], ["C", 0.3333, 0.8333, 0.0652], ["C", 0.1667, 1.0, 0.0652], ["C", 0.3333, 0.3333, 0.0652], ["C", 0.5, 0.6667, 0.0652], ["C", 0.5, 0.1667, 0.0652], ["C", 0.6667, 0.5, 0.0652], ["C", 0.8333, 0.8333, 0.0652], ["C", 0.6667, 1.0, 0.0652], ["C", 0.8333, 0.3333, 0.0652], ["C", 0.0, 0.6667, 0.0652], ["C", 0.0, 0.1667, 0.0652], ["Si", 0.1667, 0.5, 0.1045], ["Si", 0.3333, 0.8333, 0.1045], ["Si", 0.1667, 1.0, 0.1045], ["Si", 0.3333, 0.3333, 0.1045], ["Si", 0.5, 0.6667, 0.1045], ["Si", 0.5, 0.1667, 0.1045], ["Si", 0.6667, 0.5, 0.1045], ["Si", 0.8333, 0.8333, 0.1045], ["Si", 0.6667, 1.0, 0.1045], ["Si", 0.8333, 0.3333, 0.1045], ["Si", 0.0, 0.6667, 0.1045], ["Si", 0.0, 0.1667, 0.1045], ["C", 0.1667, 0.6667, 0.1176], ["C", 0.3333, 0.0, 0.1176], ["C", 0.1667, 0.1667, 0.1176], ["C", 0.3333, 0.5, 0.1176], ["C", 0.5, 0.8333, 0.1176], ["C", 0.5, 0.3333, 0.1176], ["C", 0.6667, 0.6667, 0.1176], ["C", 0.8333, 0.0, 0.1176], ["C", 0.6667, 0.1667, 0.1176], ["C", 0.8333, 0.5, 0.1176], ["C", 0.0, 0.8333, 0.1176], ["C", 0.0, 0.3333, 0.1176], ["Si", 0.1667, 0.6667, 0.1568], ["Si", 0.3333, 0.0, 0.1568], ["Si", 0.1667, 0.1667, 0.1568], ["Si", 0.3333, 0.5, 0.1568], ["Si", 0.5, 0.8333, 0.1568], ["Si", 0.5, 0.3333, 0.1568], ["Si", 0.6667, 0.6667, 0.1568], ["Si", 0.8333, 0.0, 0.1568], ["Si", 0.6667, 0.1667, 0.1568], ["Si", 0.8333, 0.5, 0.1568], ["Si", 0.0, 0.8333, 0.1568], ["Si", 0.0, 0.3333, 0.1568], ["C", 1.0, 0.5, 0.1697], ["C", 0.1667, 0.8333, 0.1697], ["C", 0.0, 0.0, 0.1697], ["C", 0.1667, 0.3333, 0.1697], ["C", 0.3333, 0.6667, 0.1697], ["C", 0.3333, 0.1667, 0.1697], ["C", 0.5, 0.5, 0.1697], ["C", 0.6667, 0.8333, 0.1697], ["C", 0.5, 1.0, 0.1697], ["C", 0.6667, 0.3333, 0.1697], ["C", 0.8333, 0.6667, 0.1697], ["C", 0.8333, 0.1667, 0.1697], ["Si", 1.0, 0.5, 0.209], ["Si", 0.1667, 0.8333, 0.209], ["Si", 0.0, 0.0, 0.209], ["Si", 0.1667, 0.3333, 0.209], ["Si", 0.3333, 0.6667, 0.209], ["Si", 0.3333, 0.1667, 0.209], ["Si", 0.5, 0.5, 0.209], ["Si", 0.6667, 0.8333, 0.209], ["Si", 0.5, 1.0, 0.209], ["Si", 0.6667, 0.3333, 0.209], ["Si", 0.8333, 0.6667, 0.209], ["Si", 0.8333, 0.1667, 0.209], ["C", 0.1667, 0.6667, 0.2221], ["C", 0.3333, 0.0, 0.2221], ["C", 0.1667, 0.1667, 0.2221], ["C", 0.3333, 0.5, 0.2221], ["C", 0.5, 0.8333, 0.2221], ["C", 0.5, 0.3333, 0.2221], ["C", 0.6667, 0.6667, 0.2221], ["C", 0.8333, 0.0, 0.2221], ["C", 0.6667, 0.1667, 0.2221], ["C", 0.8333, 0.5, 0.2221], ["C", 0.0, 0.8333, 0.2221], ["C", 0.0, 0.3333, 0.2221], ["H", 0.1667, 0.6667, 0.2443], ["H", 0.3333, 0.0, 0.2443], ["H", 0.1667, 0.1667, 0.2443], ["H", 0.3333, 0.5, 0.2443], ["H", 0.5, 0.8333, 0.2443], ["H", 0.5, 0.3333, 0.2443], ["H", 0.6667, 0.6667, 0.2443], ["H", 0.8333, 0.0, 0.2443], ["H", 0.6667, 0.1667, 0.2443], ["H", 0.8333, 0.5, 0.2443], ["H", 0.0, 0.8333, 0.2443], ["H", 0.0, 0.3333, 0.2443], ["O", 0.0012, 0.5266, 0.9673], ["P", 0.9919, 0.347, 0.7885], ["O", 0.2972, 0.6797, 0.6026], ["O", 0.7949, 0.4181, 0.6575], ["Mg", 0.3329, 0.3356, 0.9431], ["P", 0.1678, 0.3654, 0.8939], ["O", 0.5094, 0.5332, 0.7755], ["N", 0.0372, 0.8614, 0.8313], ["O", 0.5249, 0.5527, 0.6055], ["O", 0.6646, 0.292, 0.6041], ["O", 0.5777, 0.6088, 0.8243], ["P", 0.4427, 0.5156, 0.8053], ["O", 0.0546, 0.248, 0.7921], ["Mg", 0.3543, 0.3294, 0.8581], ["Mg", 0.0114, 0.406, 0.6502], ["O", 0.7597, 0.4353, 0.7082], ["O", 0.2184, 0.9496, 0.7434], ["O", 0.7293, 0.4883, 0.8189], ["O", 0.4614, 0.9159, 0.7475], ["N", 0.5801, 0.3281, 0.7629], ["P", 0.1346, 0.6148, 0.7553], ["O", 0.9559, 0.9081, 0.8786], ["O", 0.4796, 0.9664, 0.8005], ["O", 0.3094, 0.1776, 0.6028], ["O", 0.9115, 0.3187, 0.6854], ["P", 0.7836, 0.7759, 0.6735], ["O", 0.5397, 0.0314, 0.9667], ["P", 0.4925, 0.0239, 0.8291], ["Mg", 0.8564, 0.6029, 0.6387], ["Mg", 0.2091, 0.2048, 0.788], ["Mg", 0.1872, 0.5091, 0.8348], ["O", 0.003, 0.0393, 0.6017], ["O", 0.3442, 0.5757, 0.8061], ["O", 0.4993, 0.6724, 0.9224], ["O", 0.1788, 0.8329, 0.6014], ["O", 0.8131, 0.1681, 0.9664], ["O", 0.6801, 0.1701, 0.9227], ["P", 0.1989, 0.7237, 0.6198], ["P", 0.9551, 0.7916, 0.8601], ["Mg", 0.1299, 0.6519, 0.8942], ["N", 0.3244, 0.9585, 0.8428], ["O", 0.9844, 0.0099, 0.9657], ["O", 0.7457, 0.6159, 0.7525], ["P", 0.7797, 0.3446, 0.6859], ["P", 0.4997, 0.6749, 0.9523], ["Mg", 0.3143, 0.172, 0.6432], ["N", 0.9295, 0.7678, 0.6809], ["O", 0.0764, 0.0087, 0.7108], ["O", 0.3462, 0.193, 0.965], ["O", 0.3718, 0.3563, 0.8134], ["O", 0.6838, 0.8217, 0.6025], ["N", 0.8577, 0.9509, 0.6762], ["O", 0.2159, 0.5001, 0.6613], ["O", 0.1486, 0.4859, 0.9063], ["P", 0.6038, 0.4801, 0.7581], ["P", 0.5274, 0.6088, 0.7134], ["O", 0.419, 0.5638, 0.6899], ["O", 0.4862, 0.1575, 0.6428], ["P", 0.6007, 0.6944, 0.6243], ["O", 0.0019, 0.6921, 0.872], ["O", 0.0051, 0.6587, 0.9242], ["O", 0.036, 0.2363, 0.6376], ["O", 0.1372, 0.8003, 0.9667], ["P", 0.4194, 0.7962, 0.728], ["P", 0.0016, 0.6628, 0.9542], ["O", 0.2598, 0.7899, 0.6471], ["Mg", 0.3613, 0.7074, 0.6666], ["P", 0.3457, 0.8464, 0.8642], ["P", 0.0188, 0.9537, 0.6812], ["Mg", 0.6939, 0.313, 0.7982], ["O", 0.8393, 0.6535, 0.6018], ["O", 0.2665, 0.6574, 0.7326], ["O", 0.3514, 0.3627, 0.6548], ["O", 0.6547, 0.1889, 0.6919], ["O", 0.0205, 0.6164, 0.7379], ["O", 0.3647, 0.6729, 0.9667], ["P", 0.1951, 0.9921, 0.8312], ["P", 0.2709, 0.4042, 0.6749], ["O", 0.004, 0.476, 0.6017], ["O", 0.1803, 0.3067, 0.6967], ["O", 0.5001, 0.729, 0.6392], ["O", 0.7841, 0.6906, 0.8533], ["O", 0.8687, 0.1724, 0.5985], ["O", 0.8637, 0.6618, 0.9666], ["Mg", 0.9905, 0.1637, 0.9436], ["O", 0.6374, 0.8034, 0.9666], ["O", 0.676, 0.3051, 0.9669], ["O", 0.0165, 0.4444, 0.8131], ["O", 0.3584, 0.1523, 0.7096], ["O", 0.3188, 0.8568, 0.8943], ["O", 0.515, 0.0199, 0.6027], ["O", 0.6828, 0.6959, 0.7007], ["O", 0.1948, 0.7167, 0.779], ["Mg", 0.8744, 0.6382, 0.7216], ["O", 0.2143, 0.1203, 0.8495], ["O", 0.5108, 0.4744, 0.7277], ["O", 0.3067, 0.3635, 0.9051], ["O", 0.566, 0.4422, 0.8614], ["O", 0.2469, 0.0465, 0.8014], ["O", 0.443, 0.8333, 0.6977], ["Mg", 0.5577, 0.2362, 0.7237], ["O", 0.4928, 0.5278, 0.9655], ["P", 0.6715, 0.1686, 0.9526], ["P", 0.594, 0.1512, 0.6244], ["Mg", 0.7807, 0.1018, 0.6749], ["O", 0.8362, 0.2764, 0.7791], ["O", 0.5187, 0.7167, 0.7336], ["Mg", 0.0426, 0.1125, 0.8691], ["O", 0.1302, 0.0229, 0.6592], ["O", 0.0934, 0.4559, 0.7627], ["O", 0.7056, 0.1294, 0.6391], ["O", 0.1628, 0.3253, 0.965], ["O", 0.5119, 0.9247, 0.8531], ["O", 0.2603, 0.6883, 0.856], ["O", 0.0392, 0.2111, 0.9053], ["Mg", 0.3157, 0.9259, 0.7759], ["P", 0.0211, 0.1943, 0.6078], ["N", 0.1684, 0.3486, 0.8612], ["P", 0.6691, 0.5448, 0.8402], ["P", 0.2308, 0.0819, 0.7294], ["O", 0.2177, 0.1846, 0.7488], ["N", 0.0421, 0.5786, 0.6247], ["O", 0.597, 0.1822, 0.8317], ["N", 0.7077, 0.6829, 0.6466]]}, "definitions": "The barrier for holes is the channel's valence edge less the insulator's, and that for electrons is the insulator's conduction edge less the channel's. By our own rule, the glass's valence edge passes over one filled level for every 20 anions, which in oxides usually puts it 0.2 to 0.7 eV under the highest, and with nitrogen can put it further. Its conduction edge passes over up to as many empty levels that are spread over fewer than ten atoms.", "run_times": ["r²SCAN and HSE06 on the channel's crystal (8 atoms): 8 s on 16 vCPUs (Intel Xeon).", "melt, quench and vibrations of the glass with PET-MAD, 6 runs (118 atoms): 2,331 to 2,691 s each on 4 vCPUs (AMD EPYC).", "r²SCAN relaxation of the glass in the DFT code, 5 runs (118 atoms): 237 to 1,331 s each on 16 vCPUs (Intel Xeon).", "levels of the glass in the DFT code, once with HSE06 and twice with dielectric-dependent PBE0, 5 runs (118 atoms): 442 to 679 s each on 16 vCPUs (Intel Xeon).", "r²SCAN relaxation of the glass in the DFT code, with no result: 1,671 s on 16 vCPUs (Intel Xeon).", "melt and quench of the insulator on the channel with PET-MAD, 10 runs (292 atoms): 684 to 2,014 s each on 16 vCPUs (AMD EPYC, Intel Xeon).", "r²SCAN relaxation of the stack in the DFT code, 10 runs (388 atoms): 291 to 726 s each on 16 vCPUs (AMD EPYC, Intel Xeon)."]}